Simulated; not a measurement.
{"formula": "Ca2MnScO6", "space_group": "P2_1/c", "property": "relaxed structure and formation energy", "method": {"name": "r²SCAN+U (U = 1.7 eV on Mn)", "program": "dft", "known_error": "On oxides and halides with a U in our tests, it missed measured formation enthalpies by 0.03 eV per atom and volumes by 1% on average. Its competing phases and elements may have used one too. Put on one zero, their energies agreed within 0.13 meV per atom in nine of ten, but about one magnetic run in fifty ended in another state."}, "notes": ["A learned potential took the relaxation's first steps, and DFT finished it. No distortion of lower symmetry was looked for, except any that an order of spins or orbitals brings, so the crystal may be unstable against one.", "The hull is built from a list of measured and predicted phases of these elements, in the same method. Most of those were relaxed by a learned potential and then loosely by DFT, which in a few left the potential's cell as it was.", "The energies of the metals with a U, and of O₂, F₂ and Cl₂, each have a shift that is fitted to measured formation enthalpies.", "The states at the Fermi level are averaged over about 0.1 eV.", "A label such as O1 counts that element's sites, in the structure's order.", "The formation energy is relative to fcc Ca, Mn's fitted energy, hcp Sc (ferromagnetic in r²SCAN, unlike the real metal; the moments lower that metal by about 40 meV per Sc atom) and O₂'s fitted energy.", "Our list of phases has no other structure of this formula, so none was compared.", "r²SCAN+U can choose the wrong magnetic order, or give one to a crystal that really has none."], "caution": "Some of these results are doubtful; see the notes after them.", "structure": {"cell": {"a": 5.404, "b": 5.523, "c": 9.329, "beta": 125.16}, "sites": [["Ca", "4e", 0.2355, 0.0486, 0.7497], ["Mn", "2a", 0, 0, 0], ["Sc", "2d", 0.5, 0, 0.5], ["O", "4e", 0.1478, 0.2224, 0.4521], ["O", "4e", 0.2339, 0.7001, 0.456], ["O", "4e", 0.3262, 0.0226, 0.2371]], "relaxed_in": "r²SCAN+U (U = 1.7 eV on Mn)", "before_relaxation": {"source": "a calculated one from the Alexandria database", "space_group": "P2_1/c", "cell": {"a": 5.457, "b": 5.597, "c": 9.457, "beta": 124.96}, "sites": [["Ca", "4e", 0.2371, 0.0495, 0.7501], ["Mn", "2a", 0, 0, 0], ["Sc", "2d", 0.5, 0, 0.5], ["O", "4e", 0.1467, 0.2193, 0.452], ["O", "4e", 0.2379, 0.6988, 0.4556], ["O", "4e", 0.3275, 0.0264, 0.2387]]}}, "values": {"formation_energy_eV_per_atom": -2.861, "energy_above_hull_meV_per_atom": 77, "band_gap_eV": 0.0, "states_at_fermi_level_per_eV_per_atom": 0.76, "unenhanced_sommerfeld_coefficient_mJ_per_K2_per_mol_of_atoms": 1.79, "density_g_per_cm3": 4.03, "volume_Å3_per_atom": 11.38, "magnetic_order": "ferromagnetic", "kind_of_order_is_decided_in_this_method": true, "net_moment_μB_per_formula_unit": 2.0, "dimensions_of_bonding": 3, "is_polar": false, "nearest_neighbours_Å": {"Mn–O": 1.88, "Sc–O": 2.06, "Ca–O": 2.33}, "neighbours": {"Ca": "8 O at 2.33 to 2.72 Å [2 more O at 3.13 to 3.20 Å]", "Mn": "6 O (2 at 1.88, 2 at 1.89 and 2 at 1.90 Å) [MnO₆ octahedron]", "Sc": "6 O (2 at 2.06, 2 at 2.07 and 2 at 2.09 Å) [ScO₆ octahedron]", "O1": "1 Mn at 1.90 Å, 1 Sc at 2.09 Å (Mn–O–Sc 152°) and 3 Ca (1 at 2.36, 1 at 2.53 and 1 at 2.71 Å)", "O2": "1 Mn at 1.89 Å, 1 Sc at 2.07 Å (Mn–O–Sc 154°) and 3 Ca (1 at 2.37, 1 at 2.54 and 1 at 2.72 Å)", "O3": "1 Mn at 1.88 Å, 1 Sc at 2.06 Å (Mn–O–Sc 151°) and 2 Ca at 2.33 and 2.43 Å"}, "shortest_distances_of_other_pairs_Å": {"Ca–Mn": 3.14, "Ca–Sc": 3.14, "Ca–Ca": 3.76, "Mn–Sc": 3.81}, "lowest_mixture_of_other_formulas": [{"formula": "Ca2MnO4", "space_group": "I4_1/acd", "share_of_atoms": 0.438, "formation_energy_eV_per_atom": -2.784, "structure_is_from": "the Materials Project"}, {"formula": "Sc2O3", "space_group": "Ia-3", "share_of_atoms": 0.25, "formation_energy_eV_per_atom": -3.946, "structure_is_from": "the Materials Project"}, {"formula": "Ca2Mn3O8", "space_group": "C2/m", "share_of_atoms": 0.163, "formation_energy_eV_per_atom": -2.432, "structure_is_from": "the Materials Project"}, {"formula": "CaO2", "space_group": "C2/c", "share_of_atoms": 0.15, "formation_energy_eV_per_atom": -2.259, "structure_is_from": "OQMD"}], "energy_above_that_mixture_meV_per_atom": 77}, "notes_on_the_results": {"notes": ["Through its 8 O, Ca shares faces with 1 Mn and 1 Sc, edges with 4 Ca, 2 Mn and 2 Sc, and corners with 6 Ca, 1 Mn and 1 Sc. Through its 6 O, Mn shares faces with 2 Ca, edges with 4 Ca, and corners with 2 Ca and 6 Sc. Through its 6 O, Sc shares faces with 2 Ca, edges with 4 Ca, and corners with 2 Ca and 6 Mn.", "Occupations of the d shells' natural orbitals, out of 1 for each spin, with U = 1.7 eV on Mn: Mn, majority 0.99, 0.97, 0.94, 0.50, 0.49 and minority 0.33 × 2, 0.14 × 2, 0.13.", "The electrons with a U may settle in several states, and this is the lowest that a search found in this cell.", "The crystal comes out as a metal with its U, which suits insulators: a U favours moments, and an order of charges or orbitals that would open a gap can be missed."]}, "run_times": {"relaxation_and_ground_state": ["The learned potential PET-OMat, first guess at the structure, which DFT may not use (20 atoms): 12 s on 4 vCPUs (AMD EPYC).", "r²SCAN+U single point, 13 runs (20 atoms): from 15 s (24 k-points, spin-polarised, light settings) to 30 s (36 k-points, spin-polarised) on 4 vCPUs (AMD EPYC), summing to 4.4 min.", "r²SCAN+U single point, 21 runs (spin-polarised): from 11 s (20 atoms, 120 k-points, light settings) to 2.0 min (40 atoms, 72 k-points, light settings) on 16 vCPUs, summing to 13 min.", "r²SCAN+U search for the lowest filling of the orbitals, 2 runs (20 atoms, 12 k-points, spin-polarised, light settings): 16 to 17 s each on 4 vCPUs (AMD EPYC).", "r²SCAN+U relaxation, 5 runs (spin-polarised): from 50 s (20 atoms, 200 k-points, 7 steps) to 5.9 min (80 atoms, 60 k-points, 7 steps) on 16 vCPUs (AMD EPYC), summing to 14 min.", "r²SCAN+U single point with band energies, 2 runs (20 atoms, 392 k-points, spin-polarised): 34 s (bands at 16 k-points) and 53 s (bands at 260 k-points) on 16 vCPUs (AMD EPYC).", "Together these used 8.0 vCPU-hours."]}}